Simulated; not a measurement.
{"formula": "ZrNi2B2", "space_group": "I4/mmm", "property": "relaxed structure and formation energy", "method": {"name": "r²SCAN", "program": "dft", "known_error": "On alloys and other crystals with few anions or none in our tests, it missed measured formation enthalpies by 0.05 eV per atom and volumes by 1.5% on average. Its competing phases and elements may have used any of our builds. Put on one zero, their energies agreed within 0.13 meV per atom in nine of ten, but about one magnetic run in fifty ended in another state."}, "notes": ["A learned potential took the relaxation's first steps, and DFT finished it. No distortion of lower symmetry was looked for, except any that an order of spins or orbitals brings, so the crystal may be unstable against one.", "The hull is built from a list of measured and predicted phases of these elements, in the same method. Most of those were relaxed by a learned potential and then loosely by DFT, which in a few left the potential's cell as it was.", "In our tests the cohesive energies of 22 transition metals missed by 0.4 eV per atom on average, and a compound carries its elements' errors in proportion.", "The states at the Fermi level are averaged over about 0.1 eV.", "Our list of phases has no other structure of this formula, so none was compared."], "structure": {"cell": {"a": 3.433, "c": 8.732}, "sites": [["Zr", "2a", 0, 0, 0], ["Ni", "4d", 0, 0.5, 0.25], ["B", "4e", 0, 0, 0.3976]], "relaxed_in": "r²SCAN", "before_relaxation": {"source": "a calculated one from the Alexandria database", "space_group": "I4/mmm", "cell": {"a": 3.456, "c": 8.784}, "sites": [["Zr", "2a", 0, 0, 0], ["Ni", "4d", 0, 0.5, 0.25], ["B", "4e", 0, 0, 0.3989]]}}, "values": {"formation_energy_eV_per_atom": -0.664, "energy_above_hull_meV_per_atom": 29, "cohesive_energy_eV_per_atom": 6.14, "band_gap_eV": 0.0, "states_at_fermi_level_per_eV_per_atom": 0.55, "unenhanced_sommerfeld_coefficient_mJ_per_K2_per_mol_of_atoms": 1.29, "density_g_per_cm3": 7.43, "volume_Å3_per_atom": 10.29, "magnetic_order": "none", "dimensions_of_bonding": 3, "is_polar": false, "nearest_neighbours_Å": {"B–B": 1.79, "Ni–B": 2.15, "Zr–B": 2.59}, "neighbours": {"Zr": "8 B at 2.59 Å, 8 Ni at 2.78 Å and 4 Zr at 3.43 Å [2 more B at 3.47 Å]", "Ni": "4 B at 2.15 Å, 4 Ni at 2.43 Å and 4 Zr at 2.78 Å [NiB₄ tetrahedron]", "B": "1 B at 1.79 Å, 4 Ni at 2.15 Å and 4 Zr at 2.59 Å"}, "lowest_mixture_of_other_formulas": [{"formula": "Zr3Ni20B6", "space_group": "Fm-3m", "share_of_atoms": 0.58, "formation_energy_eV_per_atom": -0.426, "structure_is_from": "the Materials Project"}, {"formula": "ZrB2", "space_group": "P6/mmm", "share_of_atoms": 0.42, "formation_energy_eV_per_atom": -1.063, "structure_is_from": "the Materials Project"}], "energy_above_that_mixture_meV_per_atom": 29}, "notes_on_the_results": {"notes": ["The formation energy is relative to ω-Zr (lower in r²SCAN than its usual form), ferromagnetic fcc Ni and α-rhombohedral B.", "The relaxed crystal is itself among the listed phases, one from Alexandria.", "No lower state came from starting with parallel or opposed spins."]}, "run_times": {"relaxation_and_ground_state": ["The learned potential PET-OMat, first guess at the structure, which DFT may not use (5 atoms): 9 s on 4 vCPUs (AMD EPYC).", "r²SCAN single point, 11 runs: from 3 s (5 atoms, 600 k-points, light settings) to 21 s (10 atoms, 300 k-points, spin-polarised, light settings) on 4 vCPUs, summing to 92 s.", "r²SCAN relaxation, 2 runs (5 atoms): 7 s (864 k-points, 7 steps) and 15 s (1,600 k-points, 4 steps) on 4 vCPUs (Intel Xeon).", "r²SCAN single point with band energies (5 atoms, 864 k-points, bands at 348 k-points): 5 s on 4 vCPUs (AMD EPYC 9R45).", "Together these used 8.5 vCPU-minutes."]}}